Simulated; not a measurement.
{"formula": "CuGaSeS", "space_group": "Cc", "property": "effective masses", "method": {"name": "r²SCAN without spin–orbit coupling or phonons, as the bare bands' conductivity masses, averaged over each edge's carriers at 300 K", "program": "The DFT code and BoltzTraP2 26.3.1"}, "notes": ["A carrier's mass is the harmonic mean over directions.", "The distance to the next band is the least at one k-point, among the states within 0.1 eV of the edge.", "The remaining notes are on the crystal's structure and ground state.", "r²SCAN puts Cu's and Ag's filled d levels too high, so such a compound's gap is typically 0.6 to 1.1 eV too narrow, and can close."], "caution": "Some of these results are doubtful; see the notes after them.", "structure": {"cell": {"a": 7.725, "b": 7.727, "c": 6.614, "beta": 125.33}, "sites": [["Cu", "4a", 0, 0.1403, 0], ["Ga", "4a", 0.0201, 0.3806, 0.5007], ["Se", "4a", 0.1366, 0.1216, 0.7502], ["S", "4a", 0.139, 0.3764, 0.2509]], "relaxed_in": "r²SCAN", "starting_structure": "a calculated one from the Open Quantum Materials Database"}, "values": {"electron_mass_mₑ": 0.14, "electron_masses_by_direction_mₑ": {"normal to the ab plane": 0.14, "along a": 0.15, "along b": 0.15}, "electron_density_of_states_mass_mₑ": 0.13, "effective_density_of_conduction_states_at_300_K_per_cm3": 1.2e+18, "conduction_bottom_at": "Γ", "distance_to_the_next_conduction_band_eV": 1.21, "hole_mass_mₑ": 0.64, "hole_masses_by_direction_mₑ": {"at 14° from the normal to the bc plane": 0.32, "along b": 1.0, "at 14° from c": 1.8}, "hole_density_of_states_mass_mₑ": 0.8, "effective_density_of_valence_states_at_300_K_per_cm3": 1.8e+19, "valence_top_at": "Γ", "distance_to_the_next_valence_band_eV": 0.07}, "ground_state": {"method": "r²SCAN", "program": "dft", "energy_above_hull_meV_per_atom": 5, "magnetic_order": "none"}, "notes_on_the_results": {"notes": ["The gap of these bands, 0.90 eV, is well under HSE06's with spin–orbit coupling, 1.74, so a light band's mass is probably too light."], "on_the_method": {"known_error": "These bands' gap is far from HSE06's, which our tests don't cover, and a light band's mass can then be off by a factor of two or more."}}, "run_times": {"this_property": ["r²SCAN single point with band energies (8 atoms, 128 k-points, bands at 109 k-points): 24 s on 4 vCPUs (AMD EPYC).", "r²SCAN single point with band energies, 4 runs (8 atoms, 128 k-points): from 13 s to 18 s (both of those: bands at 320 k-points) on 16 vCPUs (AMD EPYC), summing to 65 s.", "BoltzTraP2, band interpolation and Boltzmann transport (8 atoms, 4 bands, 632 irreducible k-points): 7 s on 4 vCPUs (Intel Xeon).", "Together these used 19 vCPU-minutes."]}}